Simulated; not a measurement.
{"formula": "K3Na3VCl8", "space_group": "R-3m", "property": "refractive index and optical absorption", "method": {"name": "r²SCAN+U+rVV10 by independent particles, moved to HSE06's gap, without excitons, local fields, phonons or spin–orbit coupling", "program": "dft", "known_error": "We have no test on magnets, and in our tests on 54 other crystals with direct gaps over 1.2 eV, it missed the refractive index measured below the gap by 3% on average."}, "notes": ["In a magnet one shift for all transitions is crude, and those within an ion's own shell, which colour many such crystals, are missing.", "The onsets share the error of HSE06's gap. In our tests on 44 magnetic insulators of 3d metals, HSE06 missed the measured gap, mostly an edge of absorption, by 0.7 eV on average, and was usually too wide.", "Coordinates of k are in the reciprocal axes of the conventional cell.", "The remaining notes are on the crystal's structure and ground state.", "In our tests on five chlorides and bromides, the gap in r²SCAN with a U was up to 1.5 eV too narrow.", "r²SCAN+U+rVV10 can choose the wrong magnetic order, or give one to a crystal that really has none."], "caution": "The crystal's structure or ground state is in some doubt; see the notes after the results.", "values": {"refractive_index_at_long_wavelengths": 1.59, "electronic_permittivity": 2.51, "refractive_index_at_589_nm": 1.6, "refractive_index_at_589_nm_by_polarisation": {"across c": 1.6, "along c": 1.61}, "birefringence_at_long_wavelengths": 0.005, "birefringence_at_589_nm": 0.005, "abbe_number": 49, "onset_of_direct_absorption_at_1_per_μm_eV": 6.52, "onset_above_band_gap_eV": 2.36, "onset_of_direct_absorption_at_10_per_μm_eV": 6.92, "direct_absorption_at_589_nm_per_μm": 0, "efficiency_of_an_ideal_solar_cell_0.5_μm_thick_by_direct_absorption_percent": 0.0}, "structure": {"cell": {"a": 8.043, "c": 21.172}, "sites": [["K", "9d", 0.5, 0, 0.5], ["Na", "9e", 0.5, 0, 0], ["V", "3a", 0, 0, 0], ["Cl", "6c", 0, 0, 0.2602], ["Cl", "18h", 0.1514, 0.8486, 0.0669]], "relaxed_in": "r²SCAN+U+rVV10 (U = 1 eV on V)", "starting_structure": "a calculated one from the Alexandria database"}, "ground_state": {"method": "r²SCAN+U+rVV10", "program": "dft", "energy_above_hull_meV_per_atom": 38, "magnetic_order": "ferromagnetic", "kind_of_order_is_decided_in_this_method": false}, "notes_on_the_results": {"notes": ["Every transition is moved up by 0.97 eV, which makes the least direct gap 4.23 eV, as in HSE06. The band gap in HSE06 is 4.16 eV, and without phonons nothing is absorbed between the two.", "The transition across r²SCAN+U+rVV10's least direct gap, at the zone-boundary point k = (0, 0.5, 1), is forbidden or nearly so: its Kane energy 2|p|²/m is under 0.01 eV. The first transition at that point whose mean Kane energy is 1 eV or more lies 2.95 eV higher.", "Direct absorption that is under 1 per μm, but can still matter in a thick piece, begins at the least direct gap of 4.23 eV.", "The polarisations' onsets lie close together: their spread, from where one reaches 1 per μm to where all do, is 0.02 eV.", "Up to 11 eV, the mean ε₂, smoothed by 0.1 eV, has peaks of 1.1 at 7.1 eV, 2.4 at 8.4 eV and 3.4 at 9.9 eV.", "The remaining notes are on the crystal's structure and ground state.", "The magnetic order is undecided, since the lowest states are too close to rank with confidence. The spins lie 8.0 Å or more apart and hardly couple, so they would be paramagnetic at all but the lowest temperatures.", "The gap depends on the order: in r²SCAN+U+rVV10 and on the same k-points, another state, with opposed spins and no net moment, has a gap that is 0.08 eV wider."]}, "run_times": {"this_property": ["HSE06 single point with band energies (15 atoms, 16 k-points, bands at 2 k-points, spin-polarised): 35 s on 16 vCPUs (Intel Xeon).", "r²SCAN+U+rVV10 single point with independent-particle optics (15 atoms, 128 k-points, 140 bands, k·p interpolation between the k-points, spin-polarised): 36 s on 16 vCPUs (Intel Xeon).", "r²SCAN+U+rVV10 single point with independent-particle optics (15 atoms, 128 k-points, 1 k-point for the optics, 37 empty bands, spin-polarised): 37 s on 16 vCPUs (Intel Xeon).", "Together these used 29 vCPU-minutes."]}}